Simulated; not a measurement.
{"formula": "Y2O2(O2)", "space_group": "C2/m", "property": "point defect", "of": {"defect": "Cl on O's site", "site": ["O", "4i", 0.4104, 0, 0.559]}, "method": {"name": "HSE06 supercell at one k-point, with the atoms held where r²SCAN left them after a search in PBEsol, and corrected for its size", "program": "VASP 6.6.1, with our DFT code for the band gap and the permittivities, and pydefect 0.10.1 for the correction", "known_error": "Twenty donors' levels were 0.13 eV from measured ones on average, but the eight deeper than 0.1 eV were 0.3 off and the worst 1.2."}, "notes": ["Only the nearest neighbours are listed, so longer bonds may be left out.", "The remaining notes are on the crystal's structure and ground state.", "The gap in r²SCAN is typically 20 to 30% too narrow, by our tests."], "caution": "Some of these results are doubtful; see the notes after them.", "structure": {"cell": {"a": 6.697, "b": 3.751, "c": 6.188, "beta": 96.79}, "sites": [["Y", "4i", 0.1875, 0, 0.2294], ["O", "4i", 0.1477, 0, 0.8546], ["O", "4i", 0.4104, 0, 0.559]], "relaxed_in": "r²SCAN", "starting_structure": "a calculated one from the Open Quantum Materials Database"}, "values": {"host_band_gap_eV": 5.74, "stable_charges": [1, 0, -1], "transition_levels": [{"charges": "+1/0", "above_valence_band_eV": 2.19, "below_conduction_band_eV": 3.55}, {"charges": "0/-1", "above_valence_band_eV": 2.6, "below_conduction_band_eV": 3.15}]}, "ground_state": {"method": "r²SCAN", "program": "our DFT code", "energy_above_hull_meV_per_atom": 1, "magnetic_order": "none"}, "notes_on_the_results": {"notes": ["Charges from +1 to −1 were calculated, in a supercell of 66 atoms whose images lie 9.6 Å apart. There, at one mean-value k-point, away from Γ, VASP relaxed ten defect structures with PBEsol, and then, with r²SCAN, the best at each charge that the defect held. A relaxation stops, often at its first step in the second functional, once it is predicted to gain under 4 meV more in the first or 8 meV in the second, and that gain is counted. One that runs out of steps may have up to 50 meV left. The size correction (after Kumagai and Oba) uses a static permittivity of 10.9 to 12.3 by axis. Of two sites it is on the one that is lowest at a charge of +1, by 0.19 eV in PBEsol. Its other charges were started only there, and on another site its levels may differ.", "VASP then ran HSE06 on three of the defect's structures and on the perfect cell, with the atoms held. Those are the states that were stable in r²SCAN or might become so, and the hybrid hasn't tested any other charge. The valence-band top is the perfect cell's highest level, moved by r²SCAN's step from its k-point to the true top, and the gap of 5.7 eV is HSE06's by our DFT code.", "As the Fermi level rises through the gap, the defect's charge goes from +1 to 0, then −1. (+1/0) lies 2.19 eV above the valence-band top and 3.55 eV below the conduction-band bottom. (0/−1) lies 2.60 eV above the valence-band top and 3.15 eV below the conduction-band bottom.", "Counting from the valence-band top, the study from r²SCAN's energies, in the same gap, has (+1/0) at 2.08 eV; (0/−1) at 2.61 eV.", "At a charge of +1, it has 1 O at 1.65 Å, where O had 1 O at 1.48 Å. At a charge of 0, with one unpaired electron and 59% of the atoms' spin on one O, it has 1 O at 2.15 Å and 3 Y at 2.60 Å, where O had 1 O at 1.48 Å and 3 Y at 2.38 to 2.42 Å, and one O atom has moved 0.8 Å away from the defect's site. At a charge of −1, it has 6 O at 2.49 to 3.03 Å and 4 Y at 2.57 to 2.82 Å, where O had 6 O at 1.48 to 2.95 Å and 4 Y at 2.38 to 2.85 Å, and one O atom has moved 1.2 Å away from the defect's site.", "At a charge of +1, HSE06 leaves a force of 0.8 eV/Å, net of any in the perfect cell, on an atom, so that state might gain up to some tenths of an eV by relaxing.", "HSE06 often makes so wide a gap too narrow, by a few tenths of an eV or, in the widest, by over 2 eV, so levels may lie further from one edge or both than is given, and one just inside the true gap may be missed."]}, "run_times": {"this_property": ["Our DFT code, r²SCAN single point (6 atoms, 120 k-points): 5 s on 4 vCPUs (AMD EPYC).", "Our DFT code, HSE06 single point with band energies (6 atoms, 75 k-points, bands at 10 k-points): 27 s on 16 vCPUs (AMD EPYC).", "Our DFT code, r²SCAN single point with band energies (6 atoms, 240 k-points, bands at 4 k-points): 6 s on 4 vCPUs (AMD EPYC).", "Our DFT code, r²SCAN DFPT Γ-point phonons, permittivity and Born charges with their ground state (6 atoms, 120 k-points, further k-points of its own for the field's response): 9 s on 16 vCPUs (AMD EPYC).", "pydefect, finite-size charge corrections, 11 runs: 2 to 4 s each on 4 vCPUs, summing to 30 s.", "Its runs, timed or not, include those on the perfect crystal, and the semilocal search for the defect's structures."]}}